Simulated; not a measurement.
{"formula": "C14H12BrNO2", "space_group": "Pc", "property": "orbital make-up of the electronic states", "method": {"name": "r²SCAN+rVV10, with Löwdin's projections of the states", "program": "our DFT code", "known_error": "In our tests on 61 crystals, our DFT code and VASP agreed within 0.05 eV on a centre and 1 point on a share nine times in ten, but another choice of orbitals often changes a share by 10 to 60% of itself, and typically moves a centre by 0.1 eV, or by 0.3 for an early metal's d and 0.7 for a metal's p."}, "notes": ["Our DFT code projects the states on free atoms' orbitals, made orthogonal by Löwdin's method, and our own script averages over energy, so counts and shares are approximate.", "A shell's centre is the mean energy of the middle 80% of its filled states, over all its element's atoms, and its marks are the means around their 10% and 90% points. Its count includes its share of the bonds, so a formally empty shell has one too.", "Energies are from the valence-band top, and states are counted down to −12 eV. A shell may have gaps between its marks, so its centre is a mean and needn't be a level. Weight in a distant band can pull a mark far out, and the centre too.", "The shares of the highest filled and the lowest empty state are means over any states that are degenerate with them. Those within 0.3 eV can differ, since a flatter band nearby can outweigh that state.", "The rest of the states lies in shells that aren't named, such as most elements' outer s, or in no orbital, as between the atoms.", "These states are calculated without spin–orbit coupling, which would split Br 4p.", "The remaining notes are on the crystal's structure and ground state.", "In a crystal of molecules, the gap in r²SCAN+rVV10 was typically 35 to 45% narrower than by G₀W₀ in our tests."], "caution": "Some of these results are doubtful; see the notes after them.", "structure": {"cell": {"a": 13.982, "b": 6.646, "c": 6.437, "beta": 98.1}, "sites": [["C", "2a", 0, 0.174, 0], ["C", "2a", 0.0059, 0.3266, 0.4046], ["C", "2a", 0.0881, 0.1926, 0.1277], ["C", "2a", 0.0901, 0.2684, 0.3295], ["C", "2a", 0.3812, 0.2199, 0.0448], ["C", "2a", 0.4836, 0.2441, 0.78], ["C", "2a", 0.4903, 0.3014, 0.573], ["C", "2a", 0.5666, 0.1979, 0.9153], ["C", "2a", 0.5786, 0.3165, 0.5027], ["C", "2a", 0.6578, 0.2169, 0.8475], ["C", "2a", 0.6635, 0.276, 0.638], ["C", "2a", 0.7449, 0.1949, 0.9946], ["C", "2a", 0.914, 0.228, 0.0734], ["C", "2a", 0.9179, 0.3068, 0.2763], ["H", "2a", 0.009, 0.3885, 0.5611], ["H", "2a", 0.154, 0.1479, 0.0703], ["H", "2a", 0.3053, 0.248, 0.0544], ["H", "2a", 0.4007, 0.0685, 0.1013], ["H", "2a", 0.4253, 0.331, 0.14], ["H", "2a", 0.4239, 0.3371, 0.4712], ["H", "2a", 0.5636, 0.1511, 0.0755], ["H", "2a", 0.5842, 0.3656, 0.3443], ["H", "2a", 0.7377, 0.1663, 0.1594], ["H", "2a", 0.7996, 0.266, 0.6919], ["H", "2a", 0.8524, 0.3569, 0.3325], ["H", "2a", 0.9969, 0.1169, 0.8415], ["O", "2a", 0.392, 0.2433, 0.8298], ["O", "2a", 0.7483, 0.297, 0.5666], ["N", "2a", 0.8286, 0.2156, 0.9331], ["Br", "2a", 0.2097, 0.2903, 0.5091]], "relaxed_in": "r²SCAN+rVV10", "starting_structure": "a measured one from the Crystallography Open Database"}, "values": {"filled_shells": {"C 2p": {"electrons_per_atom": 2.7, "centre_eV": -5.32, "lower_mark_eV": -9.6, "upper_mark_eV": -1.4}, "H 1s": {"electrons_per_atom": 0.7, "centre_eV": -6.2, "lower_mark_eV": -10.0, "upper_mark_eV": -3.3}, "O 2p": {"electrons_per_atom": 4.4, "centre_eV": -4.93, "lower_mark_eV": -8.8, "upper_mark_eV": -1.4}, "N 2p": {"electrons_per_atom": 3.5, "centre_eV": -4.44, "lower_mark_eV": -9.4, "upper_mark_eV": -1.2}, "Br 4p": {"electrons_per_atom": 5.0, "centre_eV": -2.74, "lower_mark_eV": -5.8, "upper_mark_eV": -1.5}}, "shares_within_0.3_eV_of_the_valence_band_top_percent": {"C 2p": 60, "O 2p": 29, "N 2p": 5, "Br 4p": 2, "H 1s": 2, "the rest": 1}, "shares_within_0.3_eV_of_the_conduction_band_bottom_percent": {"C 2p": 77, "N 2p": 15, "O 2p": 3, "Br 4p": 1, "the rest": 3}, "shares_of_the_highest_filled_state_percent": {"C 2p": 61, "O 2p": 25, "N 2p": 9, "Br 4p": 2, "H 1s": 2, "the rest": 1}, "shares_of_the_lowest_empty_state_percent": {"C 2p": 76, "N 2p": 13, "O 2p": 7, "Br 4p": 1, "the rest": 4}}, "ground_state": {"method": "r²SCAN+rVV10", "program": "our DFT code", "energy_above_hull_meV_per_atom": 265, "magnetic_order": "none"}, "notes_on_the_results": {"notes": ["What a shell has below the lowest energy that is counted, as in the 2s bands of N, O and F, is left out, so its count can be short. That limit may run through a band here, so the marks and centres of H 1s may depend on it.", "The remaining notes are on the crystal's structure and ground state.", "Its volume ends 7% smaller than in the measured structure from which it began. The calculation leaves out thermal and zero-point expansion."]}, "run_times": {"this_property": ["Our DFT code, r²SCAN+rVV10 single point with density of states (60 atoms, 48 k-points, 324-point k-mesh for the density of states): 88 s on 16 vCPUs (AMD EPYC)."]}}